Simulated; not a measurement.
{"formula": "Cs3CaGe2Cl9", "space_group": "P-3m1", "property": "refractive index and optical absorption", "method": {"name": "r²SCAN+rVV10 by independent particles, moved to HSE06's gap, without excitons, local fields, phonons or spin–orbit coupling", "program": "dft", "known_error": "In our tests on 54 crystals with direct gaps over 1.2 eV, it missed the refractive index measured below the gap by 3% on average, while Abbe numbers were about a quarter too high, and absorption near the edge was often only half the measured."}, "notes": ["The onsets share the error of HSE06's gap. In our tests on 31 oxides and halides of Zn, Cd, Ga, In, Ge, Sn or Sb, HSE06's gap was nearly always narrower than the measured one, by 0.55 eV on average.", "The remaining notes are on the crystal's structure and ground state.", "The gap of a halide in r²SCAN+rVV10 is typically 25 to 35% too narrow, by our tests."], "caution": "Some of these results are doubtful; see the notes after them.", "structure": {"cell": {"a": 7.484, "c": 9.166}, "sites": [["Cs", "1a", 0, 0, 0], ["Cs", "2d", "1/3", "2/3", 0.3319], ["Ca", "1b", 0, 0, 0.5], ["Ge", "2d", "1/3", "2/3", 0.8378], ["Cl", "3e", 0.5, 0, 0], ["Cl", "6i", 0.1689, 0.8311, 0.6695]], "relaxed_in": "r²SCAN+rVV10", "starting_structure": "a calculated one from the Alexandria database"}, "values": {"refractive_index_at_long_wavelengths": 1.95, "electronic_permittivity": 3.79, "refractive_index_at_589_nm": 2.03, "refractive_index_at_589_nm_by_polarisation": {"across c": 2.04, "along c": 2.03}, "birefringence_at_long_wavelengths": 0.008, "birefringence_at_589_nm": 0.012, "abbe_number": 13, "onset_of_direct_absorption_at_1_per_μm_eV": 3.39, "onset_above_band_gap_eV": 0.07, "onset_of_direct_absorption_at_10_per_μm_eV": 3.67, "direct_absorption_at_589_nm_per_μm": 0, "efficiency_of_an_ideal_solar_cell_0.5_μm_thick_by_direct_absorption_percent": 1.8}, "ground_state": {"method": "r²SCAN+rVV10", "program": "dft", "energy_above_hull_meV_per_atom": 28, "magnetic_order": "none"}, "notes_on_the_results": {"notes": ["Every transition is moved up by 0.53 eV, which makes the least direct gap 3.31 eV, as in HSE06. That is also its band gap.", "The transition across r²SCAN+rVV10's least direct gap, at Γ, is allowed: its Kane energy 2|p|²/m is 2.01 eV, as a mean over polarisations (0.00 across c and 6.0 along c).", "Some polarisation reaches 1 per μm at 3.32 eV, and at 3.51 eV all of them do, a spread of 0.19 eV. By axis, it is first reached at 3.51 eV across c and 3.32 eV along c.", "Up to 10 eV, the mean ε₂, smoothed by 0.1 eV, has 5 peaks, of which the lowest in energy and the most prominent are 4.2 at 4.4 eV, 2.8 at 5.4 eV, 4.3 at 6.8 eV and 4.2 at 9.1 eV.", "Spin–orbit coupling, which is left out, narrows the band gap by 0.05 eV, and may move the onsets by as much."]}, "run_times": {"this_property": ["HSE06 single point with band energies (15 atoms, 18 k-points, bands at 1 k-point): 18 s on 16 vCPUs (Intel Xeon).", "r²SCAN+rVV10 single point with independent-particle optics (15 atoms, 36 k-points, 148 bands, k·p interpolation between the k-points): 72 s on 4 vCPUs (Intel Xeon).", "r²SCAN+rVV10 single point with independent-particle optics (15 atoms, 36 k-points, 1 k-point for the optics, 38 empty bands): 37 s on 4 vCPUs (Intel Xeon).", "Together these used 12 vCPU-minutes."]}}